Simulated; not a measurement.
{"fragment": "Co(CH2CHCH2)(CO)2", "formula": "CoC5H5O2", "face": "CoSi₂(111)", "about": "Part of a network of reactions for the thermal atomic layer deposition of CoSi2 on itself. The slab was cut from the crystal at rev-vdW-DF2's lattice (a = 5.349 Å), and is 10.7 Å thick, with its lowest 50% of atoms held and Si outermost. In rev-vdW-DF2 it had the lowest surface energy of 18 endings of 9 low-index faces that aren't polar, each in its smallest cell, at chemical potentials midway between those of the film's equilibria with its two neighbouring solids. In rev-vdW-DF2's tests of this slab with Cl, CO and an adatom, a finer k-mesh than the energies' moved an energy of adsorption by up to 0.02 eV (1.6%), a wider cell (where the site was the same) by 0.01 eV (1.2%), and more held layers by 0.09 eV (7.5%), where the percentages are of those energies' mean size.", "method": "Plane-wave PAW DFT. rev-vdW-DF2 made the structures and vibrations, from starts that learned potentials proposed, and r²SCAN+rVV10, optB88-vdW and RPBE are single points on those structures. optB88-vdW is close kin to rev-vdW-DF2, so their agreement shows little, and RPBE has no dispersion, so it binds large fragments too weakly. A star marks what is adsorbed. Each fragment is alone in its cell on a clean face, where a film that grows is crowded and rough. Energies are electronic, with no zero-point energy unless they say so. The slab is Co36Si72, with its lowest 54 atoms held, in a cell of 1.12 nm² by 27.5 Å, with a dipole correction. Its k-mesh is 2×2 shifted for structures and 3×3 shifted for energies, which are extrapolated from a Gaussian smearing of 0.2 eV. Each energy had a search for lower electronic states. rev-vdW-DF2's also tested for a magnet, and the other methods have spin only where it found one. Free molecules and solids were relaxed in rev-vdW-DF2 too, in cells and meshes of their own, and each method has one cutoff for them and the slab. Atoms count as bonded within 1.22 times the sum of their covalent radii plus 0.1 Å, and hollows of different stacking aren't told apart. Wavenumbers are with the slab held still, so by the reduced mass the stretch of a bond to one of its atoms is too low, by up to about half where that atom is much the lighter.", "search": "The learned potential PET-MAD relaxed 64 starts, which were made by docking it at random sites. It then tried 32 changes to the lowest. Another learned potential relaxed 96 more starts. DFT relaxed 6 of the proposed structures.", "known_errors": ["Against 9 binding energies of H, O and small molecules on Ru, Rh and Ir, derived from measurements, the mean absolute error was 0.33 eV (29% of the mean size) in rev-vdW-DF2, 0.49 (43%) in r²SCAN+rVV10, 0.33 (29%) in optB88-vdW and 0.29 (25%) in RPBE. In rev-vdW-DF2, all of them were too strong. RPBE's error is mostly that of NH₃ and two alkanes, which it binds too weakly or not at all. In rev-vdW-DF2, 7 differences between them of over 0.2 eV (0.61 on average) were 25% off, and 100% had the right sign. So rev-vdW-DF2 missed our pass mark (0.2 eV and 25%, with differences under 50% off and 85% right in sign). Trends between faces are barely tested. No measured case had a halogen, a precursor or a large ligand, or was on Mo or a compound.", "In all 26 whole reactions that were checked against tabulated enthalpies (of metal halides, carbonyls and RuO₄), all four methods put the way from the gaseous precursor to the film too far uphill, by a mean 1.6 to 1.9 eV a molecule (47% to 57% of the mean size). Their spread doesn't show this error, and how it's shared among the steps is unknown.", "A random 75 early fragments were searched again, about three times as hard and from another seed. In rev-vdW-DF2 that found a state over 0.1 eV lower (3% of a mean formation energy) in 6 of them, by at most 0.8 eV. The larger ones among them had had about 50 to 65 starts on PET-MAD, where later ones have 112."], "first_starts_that_became_something_else_on_PET-MAD": {"Co(CH2CHCH2)(CO)* + CO*": 6, "Co(CO)2* + CH2CHCH2*": 2}, "formation_energy_eV": {"reaction": "Co(solid) + 5 CH4(g) + 2 H2O(g) → Co(CH2CHCH2)(CO)2* + 9.5 H2(g)", "rev-vdW-DF2": 5.6, "r²SCAN+rVV10": 6.32, "optB88-vdW": 5.44, "RPBE": 7.34, "range": "1.90 eV, 31% of their mean size (0.88 eV without RPBE)", "signs": "agree"}, "in_rev-vdW-DF2": {"bonded": "Co to 1 Co and 1 Si; C to 1 Si; C to 1 Co and 1 Si; O to 1 Si", "bonds_to_the_slab_Å": {"Co1–Si(s)": [2.21], "Co1–Co(s)": [2.61], "C2–Si(s)": [1.93], "C10–Co(s)": [1.86], "C10–Si(s)": [2.24], "O11–Si(s)": [1.88]}, "own_bonds_Å": {"Co1–C5": 2.19, "C2–C5": 1.49, "Co1–C7": 2.12, "C5–C7": 1.39, "Co1–C10": 1.77, "C10–O11": 1.27, "Co1–C12": 1.75, "C12–O13": 1.16}, "bader_charge_e": -1.36, "bader_charges_e": {"Co1": 0.34, "C2": -0.58, "C5": -0.11, "C7": -0.11, "C10": 0.39, "O11": -1.26, "C12": 0.91, "O13": -1.11}, "work_function_eV": {"clean": 5.15, "with_it": 4.71}, "d_band_centre_of_the_bonded_atoms_when_clean_eV": -1.26, "largest_move_of_a_slab_atom_Å": 0.22, "poses_and_their_eV_above_it_on_the_structures_mesh": [["Co to 1 Co and 1 Si; C to 1 Si; C to 1 Co and 1 Si; O to 1 Si", 0.0], ["Co to 1 Co and 2 Si; C to 1 Si", 0.13], ["Co to 1 Co and 3 Si; C to 1 Co and 1 Si", 0.25]], "structure_Å": "Co1 0.00 0.00 1.78; C2 1.66 -2.51 1.99; H3 2.61 -3.05 2.14; H4 0.84 -3.11 2.42; C5 1.71 -1.13 2.56; H6 2.58 -0.54 2.27; C7 0.91 -0.64 3.58; H8 0.18 -1.28 4.09; H9 1.22 0.25 4.13; C10 -1.10 -1.31 1.32; O11 -2.08 -1.97 1.80; C12 -1.03 1.05 2.71; O13 -1.75 1.68 3.38; Co(s) -0.56 -1.22 -0.46; Si(s) -0.67 1.10 -0.02; Si(s) 1.40 -2.39 0.08; Si(s) -2.58 -2.39 0.04"}, "doubts": ["Some of these results are doubtful; see the notes after them."], "notes_on_the_results": {"doubts": ["In DFT 2 of its 6 starts didn't stay whole, and the lowest of those became Co(CH2CHCH2)(CO)* + CO*, so this minimum may be a high and short-lived one, whose energy is no guide to how strongly the face binds it."]}, "run_times": ["a search for a fragment's poses with the learned potential PET-MAD (121 atoms): 564 s on 16 vCPUs (AMD EPYC).", "relaxations with a learned potential, and not DFT (121 atoms): 31 s on one shared H100.", "rev-vdW-DF2 relaxation of a slab, 7 runs (108 to 121 atoms): 32 to 492 s each on 16 vCPUs (AMD EPYC).", "rev-vdW-DF2 single point on a slab, with a search for lower electronic states, 3 runs (108 to 121 atoms): 19 to 390 s each on 16 vCPUs (AMD EPYC).", "r²SCAN+rVV10 single point on a slab, with a search for lower electronic states, 2 runs (108 to 121 atoms): 115 to 259 s each on 16 vCPUs (AMD EPYC).", "optB88-vdW single point on a slab, with a search for lower electronic states, 2 runs (108 to 121 atoms): 45 to 76 s each on 16 vCPUs (AMD EPYC).", "RPBE single point on a slab, with a search for lower electronic states, 2 runs (108 to 121 atoms): 34 to 46 s each on 16 vCPUs (AMD EPYC).", "rev-vdW-DF2 force constants of an adsorbate by finite differences in the DFT code, 3 runs (121 atoms): 469 to 630 s each on 16 vCPUs (AMD EPYC)."]}